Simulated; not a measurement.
{"material": "amorphous SiO₂/largely crystalline HfO₂ with an oxide layer of 50% Bi and 50% Rb", "family": "dipole layers between amorphous silica and largely crystalline hafnia", "design": {"dopant": "Rb", "codopant": "Bi", "share": 50}, "added_cations_1e14_per_cm2": {"Bi": 3.63, "Rb": 3.63}, "method": "Learned potentials made this structure. NEP89 quenched the two films, and PET-MAD relaxed them, and then, with every mass set to 25 u, melted the middle of the stack at 5000 K, held it at 3200 K for 4.5 ps, cooled it to 1400 K in 9 ps and then to 100 K, and relaxed it. r²SCAN at 500 eV (PAW, Γ point, dipole correction) then relaxed it for up to 12 steps, towards 0.12 eV/Å. Atoms tagged 0 stayed where the potentials put them, and those tagged 2 moved as one body. The undoped stacks' and crystalline oxides' values were calculated beforehand in the DFT code, with the same PAW files. A threshold shift is the vacuum step of a blank, which is the same stack with a layer of HfO₂, less this stack's.", "check_against_measurements": "This method missed its check: for six elements, differences between mean shifts were 0.32 V off, where 0.25 was allowed and predicting no change gives 0.44. That supports a large change's direction, and not its size. The other quantities are unchecked. No measured shift was compared for Bi. No measured shift was compared for Rb.", "limits": "There is no silicon channel, gate metal or fixed charge, and the layer was put at the interface by hand. The potentials have no explicit long-range electrostatics. PET-MAD's energies favour large dipoles more than r²SCAN's do, so it probably exaggerates differences between layers. The slab's free faces can set its gap. The melt's height is fixed by an assumed volume for each oxide, which the added thickness mostly repeats.", "note": "This is one small glass. Its step scatters from glass to glass by 0.6 to 1.2 V, depending on the layer, so only the mean of many is a prediction. A state's shares are as the DFT code divides it among the atoms, and another division would give other shares.", "zero_of_the_shifts": "The blank only adds HfO₂ to HfO₂, which should shift nothing, yet its vacuum step lies 0.26 ± 0.05 V from that of the stack with no layer, for an unknown cause. So the zero of these shifts is unsure by about that much, and those from the blank were mostly more negative than the measured ones.", "threshold_shift_of_all_cells_V": {"mean": -1.422, "standard_error": 0.084, "cells": 125, "mean_from_the_stack_with_no_layer": -1.171}, "r2SCAN": {"vacuum_step_hafnia_less_silica_eV": -1.356, "slab_gap_eV": 2.3, "highest_filled_state_shares": {"O": 0.93, "Si": 0.07, "Hf": 0.0, "Bi": 0.0, "Rb": 0.0}, "lowest_empty_state_shares": {"O": 0.39, "Si": 0.0, "Hf": 0.08, "Bi": 0.47, "Rb": 0.06}, "threshold_shift_V": 0.301, "largest_force_left_eV_per_angstrom": 0.114, "dopants": {"Bi": {"effective_coordination_number": 3.47, "oxygen_bond_angstrom": 2.17, "share_of_its_oxygens_on_Si": 0.17, "share_of_its_oxygens_on_Hf": 0.75}, "Rb": {"effective_coordination_number": 5.01, "oxygen_bond_angstrom": 2.976, "share_of_its_oxygens_on_Si": 0.45, "share_of_its_oxygens_on_Hf": 0.5}}, "Si_O_Si_bridges": 46, "oxygens_on_one_Si": 4, "O_O_bonds": 0}, "structure_from_the_learned_potentials": {"cell_angstrom": [10.5, 10.5, 30.0], "elements": "O Si O O O Si Si Si Si O O Si O O Si O O Si O O O Si O O O O O Si Si Si O O O O O Si O Si O Si O O O Si Si O O O Si Si O O Si O Si O O O O O O Si O O Si O O O O O O Si Hf O O Hf O Hf O Hf O O Hf O Hf O O O O O Hf Hf Hf O O Hf O O O Hf O Hf O Hf O O O O Hf Hf Hf Hf O Hf O O O Hf O O O O O Hf O Hf O O O O Hf O O O O Hf O O O O O Hf O O Bi O O O Bi Rb O O Bi Rb O Rb O Rb O Bi", "tags": "0001011010000111101011011110001101000101110000011001111010000110010101112222112111222211111122212211222211112211122221122121221111122111212222111111111111111111", "positions_angstrom": [[9.705, 2.914, 5.492], [5.353, 4.503, 6.903], [2.316, 9.972, 6.017], [6.065, 3.866, 10.815], [0.91, 6.389, 7.833], [8.379, 5.486, 13.437], [5.027, 0.327, 12.186], [0.956, 6.766, 6.234], [1.373, 7.276, 11.72], [6.154, 0.969, 8.099], [7.594, 1.298, 5.93], [10.492, 2.656, 8.643], [0.578, 3.699, 7.547], [6.003, 8.879, 8.934], [4.756, 2.907, 10.951], [1.668, 7.395, 10.157], [2.11, 10.132, 10.464], [9.18, 1.547, 6.269], [5.076, 10.414, 10.618], [6.654, 5.392, 6.524], [0.96, 3.488, 11.946], [2.147, 10.028, 12.072], [1.204, 1.643, 9.021], [0.806, 0.182, 12.72], [9.398, 5.492, 14.658], [5.219, 1.97, 12.203], [8.985, 4.501, 12.214], [7.882, 5.614, 7.529], [3.874, 9.891, 6.554], [2.011, 6.292, 9.019], [8.105, 8.191, 10.525], [6.287, 6.396, 10.054], [5.508, 2.968, 6.386], [1.983, 5.862, 12.247], [10.183, 0.298, 5.919], [0.75, 9.684, 6.482], [4.953, 0.424, 5.851], [6.997, 7.786, 9.352], [9.308, 1.839, 7.867], [2.11, 4.471, 11.378], [10.091, 0.054, 10.367], [3.555, 3.823, 11.557], [0.666, 5.363, 5.41], [6.073, 1.426, 6.533], [3.725, 6.947, 6.716], [9.153, 5.271, 6.685], [5.13, 4.514, 8.524], [1.97, 4.868, 9.803], [9.873, 3.312, 11.589], [10.303, 4.247, 6.226], [4.221, 5.457, 6.258], [9.838, 3.287, 9.98], [0.944, 0.095, 9.429], [8.927, 9.627, 12.553], [6.319, 4.857, 9.573], [3.804, 10.355, 8.118], [9.358, 1.854, 12.193], [2.442, 7.147, 5.78], [4.506, 8.368, 6.479], [0.769, 9.697, 8.116], [0.193, 8.203, 6.017], [8.792, 8.09, 11.945], [5.899, 10.094, 13.258], [7.91, 7.113, 8.18], [4.909, 0.551, 9.068], [2.187, 8.44, 12.52], [7.689, 4.542, 8.75], [4.354, 2.05, 9.652], [3.37, 6.848, 8.312], [3.437, 0.194, 12.711], [8.013, 7.012, 12.877], [9.862, 0.316, 11.95], [0.921, 6.574, 24.151], [0.912, 2.572, 22.583], [0.92, 5.098, 22.767], [4.419, 1.32, 24.163], [9.445, 1.282, 19.979], [2.612, 10.249, 19.43], [2.67, 5.424, 24.583], [6.381, 2.808, 17.131], [1.065, 0.916, 18.79], [5.989, 9.0, 20.8], [6.168, 3.984, 23.057], [6.17, 0.172, 24.59], [0.917, 1.317, 24.163], [7.916, 10.351, 22.769], [0.995, 8.818, 18.9], [2.638, 1.218, 20.797], [4.216, 0.883, 18.82], [8.341, 7.588, 16.119], [2.835, 4.821, 18.953], [4.445, 2.274, 20.427], [7.919, 6.573, 24.154], [4.415, 7.821, 22.576], [0.919, 10.352, 22.762], [6.262, 5.089, 19.401], [2.667, 2.614, 24.537], [7.914, 2.574, 22.577], [6.906, 4.874, 13.802], [9.842, 10.096, 18.942], [6.171, 7.863, 24.531], [7.918, 1.322, 24.162], [4.42, 10.348, 22.774], [2.669, 3.982, 23.061], [7.927, 9.27, 19.078], [5.949, 8.91, 17.141], [6.297, 1.241, 20.287], [6.257, 5.076, 17.024], [6.168, 9.235, 23.059], [9.668, 9.238, 23.047], [5.934, 10.068, 18.921], [0.885, 2.48, 20.316], [2.67, 8.924, 20.996], [4.419, 6.568, 24.158], [2.662, 7.866, 24.528], [9.661, 2.618, 24.539], [7.914, 7.823, 22.568], [4.403, 7.612, 20.482], [2.789, 3.72, 20.837], [9.67, 5.429, 24.581], [4.418, 5.097, 22.768], [5.318, 2.652, 15.418], [9.669, 7.869, 24.518], [7.967, 7.675, 20.398], [4.415, 2.57, 22.578], [2.667, 9.234, 23.053], [4.14, 8.88, 18.921], [1.199, 3.719, 18.773], [2.917, 5.574, 17.064], [9.508, 10.181, 16.984], [0.811, 7.571, 20.516], [9.67, 0.174, 24.579], [6.169, 5.422, 24.582], [9.682, 6.569, 20.32], [7.599, 6.473, 18.774], [7.956, 2.496, 20.486], [2.664, 0.172, 24.582], [4.636, 3.627, 18.812], [7.918, 5.101, 22.766], [0.921, 7.823, 22.565], [6.166, 2.615, 24.532], [9.667, 3.986, 23.062], [6.151, 3.735, 20.971], [6.189, 6.485, 20.858], [4.734, 6.628, 16.775], [9.695, 3.59, 20.967], [9.742, 9.059, 20.907], [7.947, 3.007, 15.943], [7.658, 9.579, 16.046], [0.501, 7.819, 15.412], [2.48, 6.428, 20.145], [10.315, 7.488, 11.991], [8.447, 5.673, 16.859], [4.194, 0.185, 15.572], [4.672, 6.283, 18.858], [5.121, 7.458, 12.229], [7.55, 3.533, 18.776], [0.13, 2.487, 16.46], [6.694, 0.906, 17.505], [6.9, 2.762, 14.057]]}, "structure_after_r2SCAN": {"cell_angstrom": [10.5, 10.5, 30.0], "elements": "O Si O O O Si Si Si Si O O Si O O Si O O Si O O O Si O O O O O Si Si Si O O O O O Si O Si O Si O O O Si Si O O O Si Si O O Si O Si O O O O O O Si O O Si O O O O O O Si Hf O O Hf O Hf O Hf O O Hf O Hf O O O O O Hf Hf Hf O O Hf O O O Hf O Hf O Hf O O O O Hf Hf Hf Hf O Hf O O O Hf O O O O O Hf O Hf O O O O Hf O O O O Hf O O O O O Hf O O Bi O O O Bi Rb O O Bi Rb O Rb O Rb O Bi", "tags": "0001011010000111101011011110001101000101110000011001111010000110010101112222112111222211111122212211222211112211122221122121221111122111212222111111111111111111", "positions_angstrom": [[9.705, 2.914, 5.492], [5.353, 4.503, 6.903], [2.316, 9.972, 6.017], [6.055, 3.872, 10.82], [0.91, 6.389, 7.833], [8.422, 5.454, 13.4], [5.019, 0.276, 12.161], [0.956, 6.766, 6.234], [1.428, 7.285, 11.726], [6.154, 0.969, 8.099], [7.594, 1.298, 5.93], [10.492, 2.656, 8.643], [0.578, 3.699, 7.547], [6.052, 8.885, 8.949], [4.776, 2.877, 10.965], [1.642, 7.384, 10.151], [2.108, 10.13, 10.451], [9.18, 1.547, 6.269], [5.041, 10.391, 10.595], [6.654, 5.392, 6.524], [0.967, 3.507, 11.931], [2.166, 10.034, 12.056], [1.204, 1.643, 9.021], [0.809, 0.154, 12.702], [9.469, 5.338, 14.591], [5.296, 1.912, 12.176], [8.98, 4.514, 12.135], [7.882, 5.614, 7.529], [3.874, 9.891, 6.554], [2.011, 6.292, 9.019], [8.161, 8.137, 10.541], [6.296, 6.396, 10.072], [5.508, 2.968, 6.386], [2.039, 5.867, 12.249], [10.183, 0.298, 5.919], [0.75, 9.684, 6.482], [4.953, 0.424, 5.851], [7.025, 7.78, 9.376], [9.308, 1.839, 7.867], [2.146, 4.468, 11.381], [10.085, 0.054, 10.354], [3.565, 3.765, 11.6], [0.666, 5.363, 5.41], [6.073, 1.426, 6.533], [3.725, 6.947, 6.716], [9.153, 5.271, 6.685], [5.13, 4.514, 8.524], [2.021, 4.868, 9.806], [9.888, 3.315, 11.567], [10.303, 4.247, 6.226], [4.221, 5.457, 6.258], [9.841, 3.302, 9.964], [0.941, 0.095, 9.425], [8.91, 9.642, 12.538], [6.319, 4.86, 9.576], [3.804, 10.355, 8.118], [9.39, 1.861, 12.186], [2.442, 7.147, 5.78], [4.506, 8.368, 6.479], [0.769, 9.697, 8.116], [0.193, 8.203, 6.017], [8.845, 8.09, 11.962], [5.84, 9.968, 13.223], [7.91, 7.113, 8.18], [4.909, 0.551, 9.068], [2.278, 8.447, 12.497], [7.689, 4.542, 8.75], [4.361, 2.047, 9.653], [3.37, 6.848, 8.312], [3.423, 0.27, 12.683], [8.092, 7.011, 12.918], [9.868, 0.312, 11.935], [1.023, 6.493, 23.999], [1.015, 2.491, 22.431], [1.023, 5.016, 22.615], [4.521, 1.239, 24.012], [9.525, 1.224, 19.789], [2.708, 10.19, 19.296], [2.773, 5.343, 24.431], [6.418, 2.706, 17.058], [1.16, 0.846, 18.66], [6.074, 8.931, 20.641], [6.27, 3.903, 22.905], [6.273, 0.091, 24.438], [1.019, 1.236, 24.011], [8.019, 10.27, 22.617], [1.101, 8.742, 18.74], [2.742, 1.148, 20.663], [4.309, 0.82, 18.676], [8.575, 7.479, 16.06], [2.929, 4.75, 18.796], [4.546, 2.203, 20.276], [8.021, 6.492, 24.002], [4.518, 7.74, 22.424], [1.021, 10.271, 22.61], [6.35, 5.035, 19.27], [2.77, 2.533, 24.386], [8.016, 2.493, 22.426], [6.932, 4.882, 13.764], [9.944, 10.018, 18.795], [6.274, 7.782, 24.379], [8.02, 1.241, 24.01], [4.522, 10.268, 22.623], [2.771, 3.901, 22.91], [8.019, 9.199, 18.939], [6.07, 8.752, 17.001], [6.407, 1.175, 20.091], [6.353, 5.044, 16.896], [6.271, 9.154, 22.907], [9.77, 9.157, 22.896], [6.032, 9.978, 18.753], [0.977, 2.416, 20.157], [2.772, 8.847, 20.843], [4.522, 6.487, 24.006], [2.765, 7.785, 24.377], [9.763, 2.537, 24.388], [8.017, 7.742, 22.417], [4.49, 7.548, 20.334], [2.905, 3.653, 20.664], [9.772, 5.348, 24.429], [4.52, 5.016, 22.616], [5.34, 2.611, 15.35], [9.771, 7.788, 24.367], [8.071, 7.603, 20.256], [4.518, 2.489, 22.426], [2.77, 9.154, 22.902], [4.228, 8.807, 18.756], [1.303, 3.644, 18.607], [2.983, 5.562, 16.925], [9.585, 10.136, 16.854], [0.916, 7.5, 20.364], [9.772, 0.093, 24.427], [6.271, 5.341, 24.43], [9.788, 6.498, 20.198], [7.713, 6.39, 18.661], [8.056, 2.43, 20.339], [2.766, 0.091, 24.43], [4.739, 3.55, 18.638], [8.02, 5.02, 22.614], [1.023, 7.742, 22.413], [6.268, 2.534, 24.381], [9.769, 3.905, 22.91], [6.235, 3.656, 20.822], [6.276, 6.412, 20.733], [4.842, 6.591, 16.632], [9.804, 3.51, 20.808], [9.845, 8.989, 20.747], [7.982, 2.966, 15.879], [7.8, 9.422, 15.9], [0.835, 7.373, 15.477], [2.574, 6.349, 20.001], [10.382, 7.533, 12.042], [8.557, 5.539, 16.772], [4.216, 0.131, 15.506], [4.757, 6.211, 18.715], [5.248, 7.215, 12.485], [7.634, 3.469, 18.638], [0.162, 2.341, 16.318], [6.744, 0.785, 17.285], [6.934, 2.76, 14.001]]}, "run_times": ["melt and quench of 2 cells with the learned potential PET-MAD, 64 runs (160 atoms): 1,852 to 6,949 s each on 4 vCPUs (AMD EPYC, Intel Xeon).", "r²SCAN relaxation, 125 runs (160 atoms): 99 to 931 s each on 16 vCPUs (AMD EPYC, Intel Xeon).", "HSE06 single point, 3 runs (160 atoms): 389 to 431 s each on 16 vCPUs (AMD EPYC)."]}